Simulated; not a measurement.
{"formula": "KTlTeO3", "space_group": "P-3", "property": "spin–orbit splittings at the band edges", "method": {"name": "r²SCAN with spin–orbit coupling", "program": "dft", "known_error": "In our tests on 11 semiconductors with no atom heavier than tellurium, r²SCAN's split-off energies were typically 5% under the measured ones (in Carrier and Wei, arXiv:cond-mat/0403409), while its gaps are usually too narrow, and its spin splittings have had only one test against measurement (Sakano et al., arXiv:1205.3005)."}, "notes": ["The bands, and so the gap, were made self-consistent with spin–orbit coupling, with no atom moved.", "The crystal has an inversion, which with time reversal keeps every level twofold, so no band's spins are split.", "The remaining notes are on the crystal's structure and ground state.", "The gap in r²SCAN is typically 20 to 30% too narrow, by our tests."], "structure": {"cell": {"a": 6.31, "c": 7.227}, "sites": [["K", "1a", 0, 0, 0], ["K", "1b", 0, 0, 0.5], ["Tl", "2d", "1/3", "2/3", 0.1295], ["Te", "2d", "1/3", "2/3", 0.6425], ["O", "6g", 0.1156, 0.3739, 0.7588]], "relaxed_in": "r²SCAN", "starting_structure": "a calculated one, made by putting other elements into a structure from the Materials Project or the Crystallography Open Database and relaxing it with the learned potential PET-OMat"}, "values": {"r²SCAN_gap_without_the_coupling_eV": 2.79, "r²SCAN_gap_with_the_coupling_eV": 2.71, "valence_top_at": "Γ", "conduction_bottom_at": "K", "valence_spin_splitting_meV": 0, "valence_spin_splitting_coefficient_α_eV_Å": 0, "conduction_spin_splitting_meV": 0, "conduction_spin_splitting_coefficient_α_eV_Å": 0}, "ground_state": {"method": "r²SCAN", "program": "dft", "energy_above_hull_meV_per_atom": 26, "magnetic_order": "none"}, "notes_on_the_results": {"notes": ["Without the coupling, neither edge is a threefold level that lies clear of the other bands, so no split-off energy is given."]}, "run_times": {"this_property": ["r²SCAN+SOC single point with band energies (12 atoms, 4×4×4 k-mesh, with a search for the band edges over many further k-points): 15 s on 16 vCPUs (Intel Xeon)."]}}